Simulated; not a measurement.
{"formula": "ZrTa2", "space_group": "Fd-3m", "property": "magnetic ground state among collinear orders", "method": {"name": "r²SCAN", "program": "dft", "known_error": "On metals with no moment on V to Ni or in an f shell in our tests, it told rightly whether a magnet has a net moment or is an antiferromagnet in 4 of 7, gave moments to 7 of 18 that have no magnetic order, and made weak magnets' moments several times too large. Its competing phases and elements may have used any of our builds. Put on one zero, their energies agreed within 0.13 meV per atom in nine of ten, but about one magnetic run in fifty ended in another state."}, "notes": ["The moments are spins alone, and a site's is that within a sphere whose radius is about 0.4 of its atom's shortest bond.", "The values with spin–orbit coupling rest on a further run, with no atom moved and the spins started along c. All the others leave it out."], "caution": "Some of these results are doubtful; see the notes after them.", "structure": {"origin_choice": 2, "cell": {"a": 7.861}, "sites": [["Zr", "8a", 0.125, 0.125, 0.125], ["Ta", "16d", 0.5, 0.5, 0.5]], "relaxed_in": "r²SCAN", "starting_structure": "a calculated one from the Open Quantum Materials Database"}, "values": {"magnetic_order": "ferromagnetic", "kind_of_order_is_decided_in_this_method": true, "net_moment_μB_per_formula_unit": 0.93, "magnetisation_T": 0.18, "site_moments_μB": {"Zr": 0.31, "Ta": 0.09}, "spin_polarisation_at_fermi_level_percent": -30, "with_spin_orbit": {"sizes_of_spin_moments_μB": {"Zr": 0.16}, "net_spin_moment_μB_per_formula_unit": 0.55}, "without_it_on_the_same_k_points": {"sizes_of_spin_moments_μB": {"Zr": 0.32}, "net_spin_moment_μB_per_formula_unit": 1.06}, "list_of_orders": [{"order": "parallel spins", "energy_meV_per_magnetic_atom": 0}, {"order": "no moments", "energy_meV_per_magnetic_atom": 7.3}]}, "ground_state": {"method": "r²SCAN", "program": "dft", "energy_above_hull_meV_per_atom": 97}, "notes_on_the_results": {"notes": ["By their coarse meshes of k-points, the list's energies can be several meV off.", "The polarisation is averaged over about 0.1 eV, and is negative since it favours the minority spin.", "Another structure of this formula, one built by analogy with a form of ZrV₂, in space group P6_3/mmc, lies 35 meV per atom below the crystal.", "DFT often gives a metal weak moments that the real one lacks, so this one's may not be real.", "This is the lowest state found from seven collinear starts. The list's distances and energies, per Zr, are from rougher runs with fewer k-points, on the structure relaxed from parallel spins. With the two compared states relaxed and with the full k-points, the best other state lies 8.6 meV per Zr higher."]}}